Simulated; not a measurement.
{"conductor": "Al3Hf (D022)", "space_group": "I4/mmm (139)", "shape": "a free-standing wire along [110]", "atoms_in_the_bare_cut's_repeat": "Al18Hf6", "nominal_diameter_nm_at_r²SCAN's_lattice": 0.97, "series": ["The wires of Al3Hf (D022) along [110]"], "about": "The ballistic conductance counts the channels that are open along the current, with the atoms at rest. It's the most that this perfect periodic structure could pass, with ideal contacts, and isn't a resistivity: a real line conducts far less once it's longer than a mean free path, and roughness can scatter its surface's states most.", "method": "Plane-wave PAW DFT in VASP, in r²SCAN, PBEsol, RPBE and PBEsol+SOC, at 450 eV, with the datasets Al and Hf_pv, about 11 Å of vacuum and no dipole correction. The structure is r²SCAN's, and in PBEsol and RPBE it's scaled evenly to that method's own bulk volume, without being relaxed again. PBEsol+SOC adds spin–orbit coupling to PBEsol's converged potential, without further self-consistency. The self-consistent run, which gives the work function, has a Gaussian smearing of 0.06 eV, and k-points that span 60 Å or more. In its fixed potential we took the bands and their slopes at 36 k-points in r²SCAN, on a mesh that is 3 times as fine near the Fermi level. Our own script then continued each level linearly across its cell of that mesh, found the chemical potential at 300 K, and averaged the number of open channels over the electrons' energies. The bulk's values are calculated likewise, along the same direction. The nominal diameter and cross-section are those of a cylinder that holds the conductor's atoms at the bulk's mean volume for an atom. The excess energy is at 0 K, over as much of the bulk crystal as its atoms make. 1 fΩ m² is 10⁻¹⁵ Ω m², and one quantum is 77.5 µS.", "structure_found_by": "Of the round cuts of about this diameter through the crystal, we took the one that breaks the fewest bonds for its girth and keeps near the formula, by a count of bonds and not by DFT. It keeps r²SCAN's bulk lattice along its axis, in the shortest repeat. PBEsol relaxed all its atoms, both as cut and from a shaken start with no symmetry. The shaken one ended no lower, to within 8 meV, so r²SCAN then relaxed the other. Longer repeats and other packings weren't searched, so it needn't be the lowest form, and a real wire might reconstruct or break up. r²SCAN's relaxation has 0.1 eV of smearing, and k-points that span 80 Å or more. With those it also tried a start with parallel moments and one with mixed signs. No moment of 0.1 μB stayed that lowers the cell by 3 meV, so the final runs start with no spin. r²SCAN was also searched again with its final run's settings, from parallel and mixed moments, and the lowest settled state is taken if it's over 3 meV lower, in that method alone and with no further relaxation.", "tests": "Our sums gave free electrons' exact conductance within 1% in one, two and three dimensions, but they can miscount at a node or a small gap, usually upwards, unless the mesh there is very fine. Several metals' bulk conductances are within about 1% of those that a second code, our DFT code, gave by another method, and CoSi's and CuAl2's within 3%. A finer mesh moved most tested bulks' by at most about 1%. In six wires, of Cu, Ru, Mo, NiAl, CoSi and NbAs, a cutoff of 600 eV, 5 Å more vacuum or denser k-points in the self-consistent run moved r²SCAN's conductance by at most 1.3%, its excess energy by 0.2% and its work function by 0.09 eV (2%). Two other settings matter more. ", "lab_check": "The conductance hasn't been checked against measurements. The work functions missed our check, on 24 clean faces of ten elements, in films of 1.5 nm or more, against Derry, Kern and Worth's recommended values (as arXiv:1902.07811 quotes them). On average r²SCAN's were 0.28 eV (5.9%) off, PBEsol's 0.20 eV (4.2%) and RPBE's 0.41 eV (8.7%), mostly too low, where our mark was 5%. Their changes between faces were 38 to 43% off, against a mark of 35%, though about 89% had the right sign.", "results": {"r²SCAN": {"ballistic_conductance_along": {"[110]": {"in_quanta_of_2e2_over_h": 4.92, "per_area_of_the_cross_section_per_fOhm_m2": 0.518, "the_bulk's_per_fOhm_m2": 0.465, "over_the_bulk's": 1.11, "quanta_with_the_chemical_potential_shifted_by_eV": {"-0.2": 2.57, "-0.1": 4.0, "+0.1": 4.94, "+0.2": 4.23}, "conductivity_over_the_bulk's_if_all_states_had_one_lifetime": 0.484}}, "density_of_states_at_the_chemical_potential_per_eV_and_atom_of_the_conductor": 0.544, "the_bulk's_density_of_states": 0.289, "work_function_eV": 4.02, "excess_energy_eV_per_atom": 0.806, "excess_energy_per_nominal_surface_J_m2": 1.84}, "PBEsol": {"lengths_scaled_by": 0.999, "ballistic_conductance_along": {"[110]": {"in_quanta_of_2e2_over_h": 4.94, "per_area_of_the_cross_section_per_fOhm_m2": 0.522, "the_bulk's_per_fOhm_m2": 0.462, "over_the_bulk's": 1.13, "quanta_with_the_chemical_potential_shifted_by_eV": {"-0.2": 2.74, "-0.1": 3.79, "+0.1": 4.87, "+0.2": 3.98}, "conductivity_over_the_bulk's_if_all_states_had_one_lifetime": 0.457}}, "density_of_states_at_the_chemical_potential_per_eV_and_atom_of_the_conductor": 0.644, "the_bulk's_density_of_states": 0.31, "work_function_eV": 4.04, "excess_energy_eV_per_atom": 0.828, "excess_energy_per_nominal_surface_J_m2": 1.89}, "RPBE": {"lengths_scaled_by": 1.0134, "ballistic_conductance_along": {"[110]": {"in_quanta_of_2e2_over_h": 4.96, "per_area_of_the_cross_section_per_fOhm_m2": 0.509, "the_bulk's_per_fOhm_m2": 0.454, "over_the_bulk's": 1.12, "quanta_with_the_chemical_potential_shifted_by_eV": {"-0.2": 2.74, "-0.1": 4.13, "+0.1": 4.9, "+0.2": 3.93}, "conductivity_over_the_bulk's_if_all_states_had_one_lifetime": 0.473}}, "density_of_states_at_the_chemical_potential_per_eV_and_atom_of_the_conductor": 0.611, "the_bulk's_density_of_states": 0.316, "work_function_eV": 3.88, "excess_energy_eV_per_atom": 0.702, "excess_energy_per_nominal_surface_J_m2": 1.56}, "PBEsol+SOC": {"lengths_scaled_by": 0.999, "ballistic_conductance_along": {"[110]": {"in_quanta_of_2e2_over_h": 3.74, "per_area_of_the_cross_section_per_fOhm_m2": 0.395, "the_bulk's_per_fOhm_m2": 0.456, "over_the_bulk's": 0.865, "quanta_with_the_chemical_potential_shifted_by_eV": {"-0.2": 2.67, "-0.1": 3.4, "+0.1": 4.02, "+0.2": 3.85}, "conductivity_over_the_bulk's_if_all_states_had_one_lifetime": 0.322}}, "density_of_states_at_the_chemical_potential_per_eV_and_atom_of_the_conductor": 0.616, "the_bulk's_density_of_states": 0.309}}, "agreement_on_the_conductance_per_area": {"[110]": {"range_across_methods_as_percent_of_their_mean": 26, "it_is": "above the bulk's in some methods, and below it in others"}}, "inside_the_wire": {"about": "In r²SCAN. The shares of the conductance along [110] weigh each state by its projections on the atoms' spheres, which favour d orbitals.", "a_bond_joins_atoms_of_the_ideal_cut_within_A": 3.33, "percent_of_the_bulk's_bonds_lost": 28, "mean_change_in_a_bond's_length_percent": -1.6, "widest_distance_across_between_nuclei_A": 8.1, "percent_of_atoms_that_lost_a_bond": 75, "percent_of_the_conductance_on_those": 83}, "structure_in_r²SCAN": {"repeat_A": [[5.5422, 0.0, 0.0]], "currents'_directions": {"[110]": [1.0, 0.0, 0.0]}, "atoms_A": [["Hf", 0.0, 4.85, 6.856], ["Al", 2.771, 4.85, 6.998], ["Al", 4.16, 6.19, 9.114], ["Al", 1.382, 3.51, 9.114], ["Al", 1.382, 6.19, 9.114], ["Al", 4.16, 3.51, 9.114], ["Hf", 2.771, 7.655, 7.013], ["Al", 0.0, 7.866, 6.806], ["Al", 0.0, 1.834, 6.806], ["Hf", 2.771, 2.045, 7.013], ["Al", 1.442, 6.315, 4.972], ["Al", 4.101, 6.315, 4.972], ["Al", 4.101, 3.385, 4.972], ["Al", 1.442, 3.385, 4.972], ["Hf", 2.771, 4.85, 11.455], ["Al", 0.0, 4.85, 11.212], ["Al", 1.342, 8.875, 9.117], ["Al", 4.201, 8.875, 9.117], ["Al", 4.201, 0.825, 9.117], ["Al", 1.342, 0.825, 9.117], ["Hf", 0.0, 7.548, 11.239], ["Hf", 0.0, 2.152, 11.239], ["Al", 2.771, 7.705, 11.08], ["Al", 2.771, 1.995, 11.08]]}, "run_times": ["r²SCAN relaxation of a bulk crystal, in VASP, 2 runs (4 atoms): 52 to 136 s each on 16 vCPUs (AMD EPYC).", "r²SCAN bands of a bulk crystal, in VASP (4 atoms): 878 s on 32 vCPUs (AMD EPYC).", "PBEsol relaxation of a bulk crystal, in VASP, 2 runs (4 atoms): 27 to 42 s each on 16 vCPUs (AMD EPYC, Intel Xeon).", "PBEsol bands of a bulk crystal, in VASP (4 atoms): 510 s on 32 vCPUs (AMD EPYC).", "RPBE relaxation of a bulk crystal, in VASP, 2 runs (4 atoms): 23 to 39 s each on 16 vCPUs (AMD EPYC, Intel Xeon).", "RPBE bands of a bulk crystal, in VASP (4 atoms): 536 s on 32 vCPUs (AMD EPYC).", "PBEsol bands with spin–orbit coupling of a bulk crystal, in VASP (4 atoms): 1,892 s on 32 vCPUs (AMD EPYC).", "PBEsol relaxation of a wire, in VASP, 2 runs (24 atoms): 225 to 422 s each on 32 vCPUs (AMD EPYC, Intel Xeon).", "r²SCAN relaxation of a wire, in VASP (24 atoms): 473 s on 32 vCPUs (Intel Xeon).", "r²SCAN single point of a wire, in VASP, 4 runs (24 atoms): 392 to 1,203 s each on 32 vCPUs (AMD EPYC).", "r²SCAN bands of a wire, in VASP (24 atoms): 1,414 s on 32 vCPUs (AMD EPYC).", "r²SCAN single point of a bulk crystal, in VASP (4 atoms): 269 s on 16 vCPUs (AMD EPYC).", "PBEsol bands of a wire, in VASP (24 atoms): 646 s on 32 vCPUs (AMD EPYC).", "PBEsol single point of a bulk crystal, in VASP (4 atoms): 78 s on 16 vCPUs (AMD EPYC).", "RPBE bands of a wire, in VASP (24 atoms): 464 s on 32 vCPUs (Intel Xeon).", "RPBE single point of a bulk crystal, in VASP (4 atoms): 124 s on 16 vCPUs (AMD EPYC).", "PBEsol bands with spin–orbit coupling of a wire, in VASP (24 atoms): 1,854 s on 32 vCPUs (AMD EPYC)."]}